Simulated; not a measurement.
{"material": "amorphous SiO₂/largely crystalline HfO₂ with an oxide layer of 50% Ac and 50% P", "family": "dipole layers between amorphous silica and largely crystalline hafnia", "design": {"dopant": "P", "codopant": "Ac", "share": 50}, "added_cations_1e14_per_cm2": {"Ac": 3.63, "P": 3.63}, "method": "Learned potentials made this structure. NEP89 quenched the two films, and PET-MAD relaxed them, and then, with every mass set to 25 u, melted the middle of the stack at 5000 K, held it at 3200 K for 4.5 ps, cooled it to 1400 K in 9 ps and then to 100 K, and relaxed it. r²SCAN at 500 eV (PAW, Γ point, dipole correction) then relaxed it for up to 12 steps, towards 0.12 eV/Å. Atoms tagged 0 stayed where the potentials put them, and those tagged 2 moved as one body. The undoped stacks' and crystalline oxides' values were calculated beforehand in the DFT code, with the same PAW files. A threshold shift is the vacuum step of a blank, which is the same stack with a layer of HfO₂, less this stack's. In trials with P alone, no chain of bonds joined the silica to the hafnia in 3 of 16 cells. The shift of such a cell is that of two separate faces with the oxide between them, and not of a bonded gate stack.", "check_against_measurements": "This method missed its check: for six elements, differences between mean shifts were 0.32 V off, where 0.25 was allowed and predicting no change gives 0.44. That supports a large change's direction, and not its size. The other quantities are unchecked. No measured shift was compared for Ac. No measured shift was compared for P.", "limits": "There is no silicon channel, gate metal or fixed charge, and the layer was put at the interface by hand. The potentials have no explicit long-range electrostatics. PET-MAD's energies favour large dipoles more than r²SCAN's do, so it probably exaggerates differences between layers. The slab's free faces can set its gap. The melt's height is fixed by an assumed volume for each oxide, which the added thickness mostly repeats.", "note": "This is one small glass. Its step scatters from glass to glass by 0.6 to 1.2 V, depending on the layer, so only the mean of many is a prediction. A state's shares are as the DFT code divides it among the atoms, and another division would give other shares.", "zero_of_the_shifts": "The blank only adds HfO₂ to HfO₂, which should shift nothing, yet its vacuum step lies 0.26 ± 0.05 V from that of the stack with no layer, for an unknown cause. So the zero of these shifts is unsure by about that much, and those from the blank were mostly more negative than the measured ones.", "threshold_shift_of_all_cells_V": {"mean": -0.328, "standard_error": 0.091, "cells": 127, "mean_from_the_stack_with_no_layer": -0.067}, "r2SCAN": {"vacuum_step_hafnia_less_silica_eV": -3.217, "slab_gap_eV": 2.52, "highest_filled_state_shares": {"O": 0.94, "Si": 0.04, "Hf": 0.0, "Ac": 0.02, "P": 0.0}, "lowest_empty_state_shares": {"O": 0.4, "Si": 0.0, "Hf": 0.6, "Ac": 0.0, "P": 0.0}, "threshold_shift_V": 1.647, "largest_force_left_eV_per_angstrom": 0.022, "dopants": {"Ac": {"effective_coordination_number": 5.53, "oxygen_bond_angstrom": 2.506, "share_of_its_oxygens_on_Si": 0.43, "share_of_its_oxygens_on_Hf": 0.43}, "P": {"effective_coordination_number": 3.91, "oxygen_bond_angstrom": 1.533, "share_of_its_oxygens_on_Si": 0.27, "share_of_its_oxygens_on_Hf": 0.4}}, "Si_O_Si_bridges": 41, "oxygens_on_one_Si": 14, "O_O_bonds": 0}, "structure_from_the_learned_potentials": {"cell_angstrom": [10.5, 10.5, 30.0], "elements": "O Si Si O O Si Si O O Si O O O O O O Si Si O O O O O Si O O O O O Si O O Si Si Si O O O O O Si O Si O O Si O Si O O O O O O Si Si Si O Si O Si O O O O O Si Si Si O O O O O O O Hf O O Hf Hf O Hf O Hf O O Hf O O O Hf O O Hf O Hf O O Hf O O O O Hf O O O Hf Hf O O O Hf O Hf O Hf O O O Hf O Hf O Hf O O O Hf O O Hf O O Hf O Hf O O O Hf O O O O Ac O O O O Ac O O O P P Ac O O P O P Ac O O O O", "tags": "011101101001001000001100111100000101100011010011010001100011010011011000122121121211212112122221111211222212211222212111211221121211122122112122111111111111111111111111", "positions_angstrom": [[3.617, 1.126, 7.292], [6.828, 0.671, 11.196], [5.478, 3.902, 15.835], [7.556, 1.125, 9.783], [2.63, 7.328, 5.465], [6.69, 4.775, 10.745], [3.582, 2.631, 14.238], [6.095, 4.151, 5.702], [1.18, 7.691, 16.81], [1.507, 3.139, 6.088], [9.418, 0.23, 5.919], [2.206, 8.417, 9.92], [2.141, 4.634, 5.849], [0.182, 6.115, 5.911], [6.216, 3.339, 10.134], [10.441, 2.784, 5.756], [6.279, 2.517, 5.892], [1.749, 6.162, 6.241], [7.219, 9.412, 6.771], [8.988, 1.961, 7.842], [2.194, 9.798, 13.495], [7.024, 1.787, 12.408], [2.459, 2.173, 5.191], [8.832, 9.543, 6.872], [6.684, 4.37, 12.357], [10.251, 9.334, 12.505], [5.665, 5.932, 10.409], [4.975, 8.143, 11.247], [9.32, 8.074, 6.475], [2.61, 7.685, 8.561], [4.846, 8.746, 6.232], [6.202, 2.205, 7.491], [6.778, 5.261, 6.693], [10.415, 7.969, 15.833], [9.443, 6.507, 6.847], [9.893, 0.404, 10.442], [4.562, 2.637, 12.946], [1.699, 2.822, 7.683], [9.465, 6.393, 8.478], [7.808, 2.2, 5.441], [9.267, 9.561, 11.22], [5.417, 9.266, 13.448], [3.26, 8.761, 6.008], [9.072, 8.148, 10.418], [5.09, 1.649, 5.176], [9.194, 1.832, 6.217], [2.775, 1.593, 9.727], [0.632, 9.987, 13.696], [9.324, 9.931, 8.37], [10.381, 6.124, 11.249], [3.969, 6.852, 8.874], [2.619, 8.9, 7.486], [6.53, 4.688, 8.192], [7.78, 9.945, 11.713], [6.175, 2.962, 13.069], [3.077, 2.262, 8.319], [6.088, 8.315, 7.138], [6.265, 6.781, 6.648], [9.386, 6.567, 10.089], [10.168, 3.495, 13.027], [3.602, 1.123, 5.661], [3.702, 1.31, 15.154], [8.343, 5.433, 6.348], [1.749, 6.509, 7.849], [9.957, 6.829, 14.871], [0.13, 9.418, 15.134], [5.746, 3.326, 8.569], [8.981, 0.848, 9.089], [5.187, 7.336, 9.81], [5.972, 8.356, 8.771], [3.092, 10.142, 5.158], [4.138, 3.494, 8.419], [5.136, 0.647, 18.134], [0.305, 7.959, 22.818], [0.354, 9.71, 24.773], [7.59, 2.595, 21.224], [1.72, 9.709, 23.298], [4.941, 5.057, 19.265], [5.27, 2.902, 17.132], [6.969, 2.702, 23.317], [8.744, 8.096, 21.01], [5.557, 0.957, 22.828], [6.178, 2.448, 18.938], [4.76, 2.557, 20.374], [9.56, 4.453, 24.409], [2.026, 2.83, 13.686], [8.412, 9.706, 24.838], [8.299, 4.387, 20.609], [10.198, 1.344, 19.549], [8.08, 4.452, 23.03], [7.778, 6.261, 21.18], [6.969, 6.203, 23.316], [3.155, 9.707, 24.833], [8.414, 6.206, 24.838], [1.72, 2.708, 23.296], [9.932, 9.628, 20.771], [6.045, 9.533, 19.003], [2.208, 2.785, 21.162], [2.517, 1.216, 19.168], [6.972, 9.704, 23.312], [4.708, 9.979, 20.492], [5.739, 8.479, 17.302], [5.599, 2.702, 24.789], [5.553, 4.452, 22.83], [1.718, 6.209, 23.298], [2.835, 7.959, 23.014], [2.457, 7.742, 19.294], [8.083, 7.954, 23.025], [9.559, 7.955, 24.408], [3.66, 4.448, 20.62], [1.868, 2.615, 17.15], [5.554, 7.948, 22.83], [8.413, 2.702, 24.842], [9.561, 0.956, 24.407], [5.599, 6.2, 24.789], [3.503, 1.29, 17.204], [0.303, 4.457, 22.817], [3.497, 0.996, 20.927], [6.024, 5.312, 16.291], [9.256, 8.327, 17.01], [0.356, 2.708, 24.774], [2.174, 6.282, 17.887], [7.375, 0.798, 19.24], [4.302, 4.456, 24.411], [5.598, 9.704, 24.779], [3.706, 8.08, 20.859], [3.812, 6.629, 17.009], [2.837, 0.956, 23.012], [2.713, 10.054, 17.023], [4.302, 7.955, 24.411], [3.164, 6.207, 21.361], [2.293, 9.727, 21.174], [8.687, 0.801, 20.77], [2.833, 4.461, 23.014], [0.355, 6.206, 24.775], [0.927, 2.916, 19.438], [0.308, 0.962, 22.816], [4.303, 0.955, 24.409], [10.297, 3.683, 17.75], [7.396, 9.61, 21.235], [8.086, 0.955, 23.022], [5.64, 6.454, 17.927], [3.156, 2.707, 24.825], [3.156, 6.209, 24.83], [6.448, 3.228, 14.667], [1.427, 4.974, 16.341], [3.11, 10.265, 11.063], [7.484, 3.889, 18.913], [6.898, 7.256, 12.754], [7.955, 8.575, 19.067], [8.141, 5.466, 10.516], [8.942, 5.763, 13.067], [7.801, 6.403, 17.866], [10.148, 4.036, 20.376], [5.313, 0.392, 10.914], [0.504, 2.618, 13.866], [5.512, 7.875, 12.787], [3.921, 8.718, 15.302], [0.142, 2.976, 15.378], [3.976, 3.911, 15.151], [8.722, 7.519, 18.219], [4.453, 7.043, 13.519], [0.819, 3.634, 16.649], [1.05, 9.683, 18.876], [5.324, 7.679, 19.71], [0.21, 1.122, 13.731], [9.852, 7.175, 19.217], [2.235, 4.615, 19.158]]}, "structure_after_r2SCAN": {"cell_angstrom": [10.5, 10.5, 30.0], "elements": "O Si Si O O Si Si O O Si O O O O O O Si Si O O O O O Si O O O O O Si O O Si Si Si O O O O O Si O Si O O Si O Si O O O O O O Si Si Si O Si O Si O O O O O Si Si Si O O O O O O O Hf O O Hf Hf O Hf O Hf O O Hf O O O Hf O O Hf O Hf O O Hf O O O O Hf O O O Hf Hf O O O Hf O Hf O Hf O O O Hf O Hf O Hf O O O Hf O O Hf O O Hf O Hf O O O Hf O O O O Ac O O O O Ac O O O P P Ac O O P O P Ac O O O O", "tags": "011101101001001000001100111100000101100011010011010001100011010011011000122121121211212112122221111211222212211222212111211221121211122122112122111111111111111111111111", "positions_angstrom": [[3.617, 1.126, 7.292], [6.901, 0.7, 11.222], [5.496, 4.02, 15.746], [7.618, 1.168, 9.814], [2.63, 7.328, 5.465], [6.737, 4.799, 10.708], [3.624, 2.773, 14.129], [6.095, 4.151, 5.702], [1.174, 7.817, 16.75], [1.507, 3.139, 6.088], [9.418, 0.23, 5.919], [2.178, 8.388, 9.92], [2.141, 4.634, 5.849], [0.182, 6.115, 5.911], [6.236, 3.357, 10.131], [10.441, 2.784, 5.756], [6.279, 2.517, 5.892], [1.749, 6.162, 6.241], [7.219, 9.412, 6.771], [8.988, 1.961, 7.842], [2.232, 9.816, 13.52], [7.097, 1.815, 12.446], [2.459, 2.173, 5.191], [8.832, 9.543, 6.872], [6.757, 4.414, 12.328], [10.334, 9.37, 12.47], [5.694, 5.944, 10.398], [4.983, 8.158, 11.218], [9.32, 8.074, 6.475], [2.61, 7.685, 8.561], [4.846, 8.746, 6.232], [6.202, 2.205, 7.491], [6.778, 5.261, 6.693], [10.394, 8.086, 15.776], [9.443, 6.507, 6.847], [9.956, 0.418, 10.414], [4.626, 2.745, 12.869], [1.699, 2.822, 7.683], [9.465, 6.393, 8.478], [7.808, 2.2, 5.441], [9.329, 9.582, 11.192], [5.456, 9.275, 13.403], [3.26, 8.761, 6.008], [9.104, 8.162, 10.429], [5.09, 1.649, 5.176], [9.194, 1.832, 6.217], [2.787, 1.614, 9.735], [0.67, 10.053, 13.656], [9.324, 9.931, 8.37], [10.453, 6.14, 11.198], [3.969, 6.852, 8.874], [2.619, 8.9, 7.486], [6.53, 4.688, 8.192], [7.866, 9.984, 11.739], [6.24, 3.018, 13.027], [3.077, 2.262, 8.319], [6.088, 8.315, 7.138], [6.265, 6.781, 6.648], [9.435, 6.587, 10.07], [10.195, 3.52, 12.902], [3.602, 1.123, 5.661], [3.718, 1.464, 15.071], [8.343, 5.433, 6.348], [1.749, 6.509, 7.849], [9.928, 6.906, 14.886], [0.108, 9.539, 15.098], [5.746, 3.326, 8.569], [9.014, 0.857, 9.085], [5.19, 7.331, 9.796], [5.972, 8.356, 8.771], [3.092, 10.142, 5.158], [4.138, 3.494, 8.419], [5.144, 0.79, 18.104], [0.502, 8.101, 22.768], [0.55, 9.852, 24.723], [7.732, 2.74, 21.195], [1.916, 9.85, 23.248], [5.028, 5.179, 19.228], [5.27, 3.027, 17.054], [7.165, 2.844, 23.267], [8.828, 8.241, 20.928], [5.754, 1.098, 22.778], [6.189, 2.585, 18.832], [4.815, 2.691, 20.317], [9.757, 4.594, 24.359], [2.078, 2.957, 13.57], [8.609, 9.848, 24.788], [8.375, 4.53, 20.514], [10.222, 1.518, 19.484], [8.276, 4.593, 22.98], [7.86, 6.395, 21.134], [7.165, 6.344, 23.266], [3.352, 9.848, 24.783], [8.611, 6.348, 24.788], [1.916, 2.849, 23.246], [9.992, 9.78, 20.708], [6.06, 9.668, 18.916], [2.268, 2.925, 21.102], [2.525, 1.37, 19.076], [7.168, 9.846, 23.262], [4.746, 10.103, 20.442], [5.812, 8.591, 17.249], [5.795, 2.844, 24.739], [5.75, 4.593, 22.78], [1.915, 6.35, 23.248], [3.031, 8.101, 22.964], [2.443, 7.876, 19.219], [8.28, 8.095, 22.975], [9.755, 8.097, 24.358], [3.709, 4.582, 20.53], [1.91, 2.743, 17.067], [5.751, 8.089, 22.78], [8.61, 2.843, 24.792], [9.757, 1.097, 24.357], [5.796, 6.342, 24.739], [3.536, 1.415, 17.086], [0.5, 4.599, 22.767], [3.52, 1.125, 20.798], [6.037, 5.417, 16.251], [9.26, 8.494, 16.969], [0.552, 2.85, 24.724], [2.168, 6.406, 17.805], [7.396, 0.935, 19.178], [4.498, 4.598, 24.361], [5.794, 9.846, 24.729], [3.696, 8.219, 20.737], [3.826, 6.742, 16.994], [3.034, 1.098, 22.962], [2.764, 10.182, 16.958], [4.498, 8.097, 24.361], [3.164, 6.341, 21.281], [2.345, 9.875, 21.123], [8.719, 0.945, 20.68], [3.029, 4.602, 22.964], [0.551, 6.348, 24.725], [0.973, 3.064, 19.343], [0.504, 1.104, 22.766], [4.5, 1.096, 24.359], [10.342, 3.798, 17.65], [7.482, 9.746, 21.191], [8.282, 1.096, 22.972], [5.673, 6.587, 17.845], [3.353, 2.849, 24.775], [3.353, 6.351, 24.78], [6.48, 3.305, 14.638], [1.47, 5.098, 16.258], [3.166, 10.251, 11.021], [7.548, 3.978, 18.853], [6.941, 7.295, 12.682], [7.973, 8.71, 19.022], [8.18, 5.501, 10.498], [8.986, 5.817, 12.999], [7.843, 6.527, 17.821], [10.232, 4.237, 20.288], [5.39, 0.424, 10.945], [0.564, 2.698, 13.749], [5.555, 7.889, 12.731], [3.887, 8.743, 15.153], [0.208, 3.097, 15.271], [4.005, 4.057, 15.052], [8.736, 7.665, 18.159], [4.522, 7.035, 13.473], [0.863, 3.751, 16.541], [1.042, 9.826, 18.707], [5.321, 7.816, 19.627], [0.312, 1.193, 13.681], [9.884, 7.33, 19.144], [2.307, 4.739, 19.073]]}, "run_times": ["melt and quench of 2 cells with the learned potential PET-MAD, 64 runs (168 atoms): 2,144 to 7,727 s each on 4 vCPUs (AMD EPYC, Intel Xeon).", "r²SCAN relaxation, 127 runs (168 atoms): 392 to 2,006 s each on 16 vCPUs (AMD EPYC, Intel Xeon).", "HSE06 single point, 4 runs (168 atoms): 931 to 1,715 s each on 16 vCPUs (AMD EPYC, Intel Xeon)."]}